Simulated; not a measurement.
{"material": "amorphous Al₀.₇Si₀.₃O₁.₆₅ on monolayer WS₂", "family": "amorphous insulators on monolayer channels", "design": {"channel": "WS2", "host": "Al", "guest": "Si", "share": 0.3, "nitrogen": 0}, "what": "one periodic stack of amorphous Al₀.₇Si₀.₃O₁.₆₅ and monolayer WS₂, with two interfaces", "formula": "Al36W12H8O88S24Si15", "method": "A stack is periodic, with one perfect trigonal prismatic sheet of 12 formula units between the two faces of a film of the insulator. The film was melted and quenched alone by the learned potential PET-MAD, with every mass set to 25 u, and four hydrogens on each face, which extra anions balance (two H₂O in an oxide). Restraints kept it within 21 Å, the anions apart, and each hydrogen on an anion near its face. That potential, with D3's dispersion, laid the sheet on the film and set the stack's height. Then r²SCAN+rVV10 relaxed its atoms for up to about eight steps at Γ, and r²SCAN at one other k-point lined up the sheet and the film's middle by the potentials at their atoms. The insulator's edges are medians over 6 cells of the glass alone, which PET-MAD quenched and r²SCAN relaxed. They are from PBE0 with 1/ε∞ of exact exchange, in one snapshot of PET-MAD's zero-point and 300 K vibrations. The sheet is cut from the 2H crystal, as r²SCAN+rVV10 relaxes that. Its edges are the free sheet's in HSE06, each moved as spin–orbit coupling moves r²SCAN's. The code is our DFT code, but for the crystal, the spin–orbit shifts and the glass's ε∞, which are VASP's.", "check_against_measurements": {"summary": "This method failed its check, against 20 barriers for holes by photoemission on MoS₂ and WS₂ of one or more layers. A change of insulator was 1.31 eV off (root mean square), where 0.5 was allowed and predicting no change gives 1.28. The values were 1.0 eV off, and the worst, one each of TiO₂ and ZnO, 2.5 eV. Three changes of channel on silica were 0.95 eV off, against 0.57. Six conduction edges by internal photoemission were from 0.4 eV too low to 1.4 eV too high. These figures are from before hydrogen was tethered to the anions in the melt. The channel's gap, which the barrier for electrons subtracts, is unchecked, as are the density, the permittivity and the bonds.", "properties": {}}, "caveats": ["The barriers rest on the dipoles of the film's faces, which the potential and the assumed amount of hydrogen set, and the standard errors leave that out. The potential feels no long-range field, and nothing keeps a film unpolarised. So a stack's barriers are for the film's middle, between faces whose own can differ by 2 eV. An insulator that is grown on a sheet may meet it quite differently, and its screening of the sheet's gap isn't included.", "A stack has a gap if r²SCAN gives it over 0.3 eV at its one k-point. The others are averaged in, and the mean is unsound if they are the majority.", "By our own rule, a cell is partly crystallised if its cations' strongest Bragg peak is over half a perfect crystal's. Glassy ones have 0.15 to 0.4 of it, and some lie between.", "The hybrid's gaps of these glasses can miss those of real films by about 2 eV either way. Silica's is 9.9 eV against a measured 8.9 (Afanas'ev and Stesmans, 2000).", "The quick quench leaves defects in some films, such as molecules of water, or silicon with under four anions."], "against_photoemission": "This very pair wasn't compared. In the check's Al₂O₃ on monolayer WS₂, the barrier for holes is 0.32 eV above one group's measured value. This design may miss by another amount.", "this_stack": {"electron_barrier_ev": 1.637, "hole_barrier_ev": 4.142, "r2scan_gap_at_one_k_point_ev": 2.455}, "mean_of_all_stacks": {"electron_barrier_ev": 1.896, "hole_barrier_ev": 3.88, "percent_with_a_gap": 100.0}, "partly_crystallised": false, "strongest_bragg_peak_of_the_cations": 0.207, "closest_pair_across_without_hydrogen": {"atoms": "S–O", "angstrom": 2.97}, "hydrogens_on_no_anion": 0, "oxygens_with_two_or_more_hydrogens": 0, "silicons_with_under_four_anions": 0, "quench_ps": 13.8, "structure_from_learned_potential": {"lattice_angstrom": [[10.97, 0.0, 0.0], [-5.485, 9.5, 0.0], [0.0, 0.0, 26.865]], "sites_fractional": [["W", 0.1936, 0.6871, 0.0524], ["S", 0.861, 0.3532, 0.9937], ["S", 0.8601, 0.354, 0.1099], ["W", 0.3615, 0.0207, 0.0527], ["S", 0.0282, 0.6886, 0.994], ["S", 0.0267, 0.6871, 0.1105], ["W", 0.1942, 0.1878, 0.0528], ["S", 0.8615, 0.8543, 0.9944], ["S", 0.8598, 0.8527, 0.1107], ["W", 0.3605, 0.5212, 0.0517], ["S", 0.0274, 0.1861, 0.9947], ["S", 0.0275, 0.1875, 0.1109], ["W", 0.5272, 0.8537, 0.0521], ["S", 0.1932, 0.5206, 0.994], ["S", 0.1944, 0.5208, 0.1103], ["W", 0.5283, 0.3546, 0.052], ["S", 0.1953, 0.0213, 0.9953], ["S", 0.1936, 0.0205, 0.1105], ["W", 0.694, 0.6879, 0.052], ["S", 0.3605, 0.3531, 0.994], ["S", 0.3622, 0.3558, 0.1097], ["W", 0.8604, 0.02, 0.0528], ["S", 0.5279, 0.6878, 0.9935], ["S", 0.5267, 0.6868, 0.1098], ["W", 0.6942, 0.1866, 0.0522], ["S", 0.3603, 0.8545, 0.9943], ["S", 0.3608, 0.8539, 0.1106], ["W", 0.8617, 0.521, 0.0518], ["S", 0.527, 0.1867, 0.9942], ["S", 0.5281, 0.1886, 0.1102], ["W", 0.027, 0.8534, 0.0525], ["S", 0.6945, 0.5212, 0.9938], ["S", 0.6956, 0.5225, 0.1094], ["W", 0.0273, 0.3536, 0.0524], ["S", 0.6946, 0.0201, 0.9941], ["S", 0.6932, 0.0199, 0.1107], ["O", 0.8665, 0.4582, 0.7703], ["Al", 0.4497, 0.6978, 0.421], ["Al", 0.0846, 0.5159, 0.3756], ["O", 0.4956, 0.1663, 0.719], ["O", 0.5366, 0.5985, 0.6326], ["O", 0.4755, 0.3411, 0.3722], ["O", 0.6441, 0.9602, 0.7744], ["Si", 0.3732, 0.7713, 0.3262], ["Al", 0.3217, 0.0221, 0.2855], ["Al", 0.4904, 0.1053, 0.5669], ["Si", 0.8275, 0.4801, 0.3747], ["O", 0.2778, 0.6415, 0.4432], ["Al", 0.5337, 0.7221, 0.5151], ["O", 0.6398, 0.817, 0.6797], ["O", 0.8416, 0.611, 0.6959], ["O", 0.9937, 0.0977, 0.2472], ["Si", 0.5216, 0.2604, 0.7692], ["Al", 0.9088, 0.6555, 0.6367], ["O", 0.8448, 0.2015, 0.8316], ["O", 0.3319, 0.3401, 0.5587], ["O", 0.3737, 0.3262, 0.6575], ["O", 0.5541, 0.2104, 0.619], ["O", 0.2601, 0.2395, 0.2211], ["O", 0.0613, 0.1475, 0.5273], ["Al", 0.47, 0.4434, 0.4228], ["Al", 0.9403, 0.5473, 0.4808], ["O", 0.2589, 0.364, 0.3035], ["O", 0.8521, 0.4966, 0.6032], ["Al", 0.6004, 0.0423, 0.3857], ["Al", 0.4093, 0.5164, 0.318], ["O", 0.9911, 0.126, 0.3336], ["Al", 0.4802, 0.8735, 0.8097], ["O", 0.451, 0.7009, 0.2931], ["O", 0.3635, 0.7022, 0.5348], ["O", 0.7744, 0.8238, 0.305], ["O", 0.3585, 0.0563, 0.2163], ["O", 0.8088, 0.5998, 0.2607], ["Al", 0.7526, 0.6579, 0.3159], ["O", 0.5644, 0.0031, 0.5462], ["Si", 0.5396, 0.2677, 0.3385], ["Al", 0.7001, 0.7836, 0.621], ["O", 0.7765, 0.0945, 0.379], ["O", 0.3614, 0.9288, 0.801], ["O", 0.3435, 0.8802, 0.2979], ["O", 0.6936, 0.9767, 0.2656], ["O", 0.0823, 0.7505, 0.8014], ["O", 0.5624, 0.3953, 0.2023], ["Al", 0.6894, 0.9772, 0.7116], ["O", 0.8591, 0.6337, 0.5123], ["Al", 0.7956, 0.3211, 0.821], ["O", 0.8258, 0.7325, 0.6006], ["O", 0.1725, 0.1897, 0.7226], ["O", 0.3489, 0.9397, 0.5883], ["O", 0.0948, 0.753, 0.6355], ["O", 0.1461, 0.5267, 0.7876], ["O", 0.4484, 0.5658, 0.3818], ["O", 0.4164, 0.6975, 0.8092], ["Si", 0.6397, 0.015, 0.4924], ["Al", 0.0583, 0.0638, 0.5863], ["Al", 0.4386, 0.8324, 0.5836], ["O", 0.3017, 0.42, 0.8032], ["O", 0.0344, 0.3434, 0.3907], ["Al", 0.8425, 0.4611, 0.2757], ["O", 0.9845, 0.1078, 0.4333], ["O", 0.0513, 0.8999, 0.9001], ["O", 0.1062, 0.094, 0.8164], ["O", 0.3489, 0.5789, 0.7211], ["O", 0.3608, 0.7274, 0.6383], ["Al", 0.9071, 0.7936, 0.5383], ["O", 0.609, 0.0431, 0.6722], ["O", 0.8249, 0.9264, 0.8517], ["O", 0.5879, 0.4504, 0.5626], ["Si", 0.7707, 0.4669, 0.7256], ["O", 0.2386, 0.7772, 0.7215], ["Si", 0.2216, 0.6033, 0.4996], ["Al", 0.623, 0.7959, 0.2622], ["O", 0.6172, 0.2473, 0.8113], ["O", 0.887, 0.3826, 0.2311], ["Si", 0.947, 0.1764, 0.3845], ["O", 0.7018, 0.3756, 0.3204], ["O", 0.1883, 0.0628, 0.6331], ["O", 0.9196, 0.4764, 0.8575], ["O", 0.3262, 0.3231, 0.4651], ["O", 0.5992, 0.0979, 0.4517], ["O", 0.5862, 0.4145, 0.4632], ["O", 0.2383, 0.6339, 0.3467], ["O", 0.8669, 0.2324, 0.6171], ["Al", 0.1918, 0.6749, 0.6695], ["O", 0.1599, 0.4403, 0.5121], ["Si", 0.2093, 0.1244, 0.7712], ["Si", 0.925, 0.055, 0.488], ["O", 0.6171, 0.4229, 0.7469], ["O", 0.794, 0.6082, 0.3714], ["Al", 0.1867, 0.9131, 0.6062], ["O", 0.4571, 0.2105, 0.285], ["Al", 0.0287, 0.5755, 0.8037], ["Al", 0.4603, 0.4299, 0.6071], ["Si", 0.2183, 0.2052, 0.6662], ["Al", 0.2105, 0.3183, 0.5104], ["O", 0.4841, 0.8476, 0.3763], ["O", 0.585, 0.9499, 0.8652], ["Al", 0.9008, 0.3923, 0.6396], ["Al", 0.4615, 0.668, 0.6744], ["O", 0.0563, 0.5044, 0.6665], ["O", 0.5773, 0.8574, 0.4696], ["O", 0.5126, 0.1173, 0.3588], ["Al", 0.6429, 0.2864, 0.463], ["Si", 0.9142, 0.1335, 0.6441], ["O", 0.5731, 0.5472, 0.2938], ["Al", 0.1552, 0.1842, 0.2881], ["O", 0.6332, 0.7033, 0.2115], ["Al", 0.7538, 0.4792, 0.5492], ["O", 0.9488, 0.4988, 0.3312], ["O", 0.8681, 0.0914, 0.7002], ["Si", 0.304, 0.5576, 0.7802], ["O", 0.49, 0.1985, 0.5158], ["Si", 0.2195, 0.8572, 0.7682], ["O", 0.7362, 0.3408, 0.4074], ["O", 0.6007, 0.8031, 0.5726], ["O", 0.075, 0.92, 0.5598], ["O", 0.0909, 0.213, 0.6332], ["Al", 0.641, 0.5569, 0.2304], ["Al", 0.4237, 0.2441, 0.2234], ["O", 0.3714, 0.2263, 0.7892], ["Al", 0.9924, 0.9651, 0.8547], ["Al", 0.7534, 0.0235, 0.8311], ["Si", 0.5958, 0.1808, 0.6731], ["O", 0.8612, 0.8918, 0.5015], ["Al", 0.8525, 0.0102, 0.2913], ["O", 0.1843, 0.0446, 0.3009], ["O", 0.9743, 0.5551, 0.4173], ["O", 0.0998, 0.6377, 0.5121], ["Al", 0.4601, 0.3439, 0.5122], ["O", 0.7924, 0.3813, 0.5056], ["O", 0.8063, 0.0959, 0.5012], ["O", 0.1908, 0.98, 0.7478], ["O", 0.7516, 0.3346, 0.6863], ["O", 0.8792, 0.9895, 0.6115], ["O", 0.5035, 0.6031, 0.4696], ["H", 0.2957, 0.9998, 0.1902], ["H", 0.8433, 0.3544, 0.1991], ["H", 0.9954, 0.0814, 0.2123], ["H", 0.2695, 0.3305, 0.2154], ["H", 0.3898, 0.4238, 0.8085], ["H", 0.5745, 0.8895, 0.8928], ["H", 0.1461, 0.9181, 0.8972], ["H", 0.9594, 0.4583, 0.8867]]}, "structure_after_r2scan": {"lattice_angstrom": [[10.97, 0.0, 0.0], [-5.485, 9.5, 0.0], [0.0, 0.0, 26.865]], "sites_fractional": [["W", 0.2115, 0.7148, 0.0455], ["S", 0.8787, 0.3822, 0.9869], ["S", 0.8779, 0.3816, 0.1034], ["W", 0.3785, 0.0488, 0.045], ["S", 0.0454, 0.7148, 0.9873], ["S", 0.0449, 0.7151, 0.1039], ["W", 0.212, 0.2156, 0.0453], ["S", 0.8785, 0.8825, 0.987], ["S", 0.878, 0.8816, 0.1039], ["W", 0.3785, 0.5489, 0.0448], ["S", 0.0451, 0.2149, 0.9869], ["S", 0.0453, 0.2153, 0.1039], ["W", 0.545, 0.8818, 0.0451], ["S", 0.2111, 0.5485, 0.9867], ["S", 0.2121, 0.5483, 0.1037], ["W", 0.5454, 0.3824, 0.0452], ["S", 0.2114, 0.0486, 0.9869], ["S", 0.2114, 0.0483, 0.1035], ["W", 0.7116, 0.7158, 0.0451], ["S", 0.3785, 0.3818, 0.9866], ["S", 0.3788, 0.3828, 0.1034], ["W", 0.8785, 0.0485, 0.0455], ["S", 0.5452, 0.7156, 0.9864], ["S", 0.5446, 0.7154, 0.1033], ["W", 0.7112, 0.2149, 0.045], ["S", 0.3777, 0.8816, 0.9867], ["S", 0.3786, 0.882, 0.1036], ["W", 0.8784, 0.549, 0.0453], ["S", 0.5449, 0.2155, 0.9866], ["S", 0.5449, 0.2154, 0.1035], ["W", 0.0446, 0.8815, 0.0452], ["S", 0.7121, 0.5492, 0.9867], ["S", 0.7119, 0.5497, 0.1035], ["W", 0.0452, 0.3817, 0.0453], ["S", 0.7125, 0.0488, 0.9868], ["S", 0.7112, 0.0484, 0.1037], ["O", 0.8634, 0.4489, 0.7719], ["Al", 0.4473, 0.6937, 0.4228], ["Al", 0.0777, 0.511, 0.3756], ["O", 0.4951, 0.158, 0.7224], ["O", 0.5333, 0.5903, 0.6347], ["O", 0.4701, 0.3354, 0.3741], ["O", 0.6372, 0.9524, 0.776], ["Si", 0.3697, 0.7683, 0.328], ["Al", 0.3189, 0.0184, 0.2851], ["Al", 0.4865, 0.0986, 0.5693], ["Si", 0.8217, 0.4752, 0.3757], ["O", 0.2771, 0.6389, 0.4458], ["Al", 0.5289, 0.7169, 0.517], ["O", 0.6362, 0.809, 0.6817], ["O", 0.8392, 0.6031, 0.6979], ["O", 0.9893, 0.0941, 0.2491], ["Si", 0.5199, 0.2546, 0.7718], ["Al", 0.9052, 0.6492, 0.6387], ["O", 0.8426, 0.1947, 0.832], ["O", 0.328, 0.3309, 0.5615], ["O", 0.369, 0.32, 0.6607], ["O", 0.5479, 0.2036, 0.6219], ["O", 0.2571, 0.2382, 0.2216], ["O", 0.058, 0.1428, 0.5299], ["Al", 0.4659, 0.4383, 0.4249], ["Al", 0.9364, 0.5423, 0.4819], ["O", 0.2542, 0.3601, 0.3052], ["O", 0.8489, 0.4901, 0.6053], ["Al", 0.5973, 0.0381, 0.3873], ["Al", 0.4051, 0.5118, 0.3196], ["O", 0.9876, 0.1204, 0.3356], ["Al", 0.4761, 0.8646, 0.8127], ["O", 0.447, 0.6966, 0.2954], ["O", 0.3599, 0.6985, 0.5373], ["O", 0.7699, 0.8186, 0.3068], ["O", 0.3571, 0.0559, 0.2163], ["O", 0.8034, 0.5949, 0.262], ["Al", 0.7465, 0.6517, 0.3172], ["O", 0.5614, 0.9976, 0.5483], ["Si", 0.534, 0.2627, 0.34], ["Al", 0.695, 0.7749, 0.6229], ["O", 0.7732, 0.0889, 0.3817], ["O", 0.3549, 0.9173, 0.8044], ["O", 0.3425, 0.8779, 0.2988], ["O", 0.6892, 0.9738, 0.2689], ["O", 0.0762, 0.7431, 0.8], ["O", 0.5597, 0.3932, 0.2023], ["Al", 0.6844, 0.9689, 0.7134], ["O", 0.8558, 0.6283, 0.5145], ["Al", 0.7927, 0.3145, 0.8235], ["O", 0.8222, 0.7259, 0.6026], ["O", 0.1656, 0.1794, 0.7257], ["O", 0.3462, 0.9329, 0.5915], ["O", 0.0911, 0.7469, 0.6379], ["O", 0.1455, 0.5254, 0.7895], ["O", 0.4439, 0.5604, 0.3837], ["O", 0.414, 0.6889, 0.8135], ["Si", 0.6364, 0.0101, 0.4944], ["Al", 0.0555, 0.0585, 0.5885], ["Al", 0.4364, 0.8258, 0.5867], ["O", 0.289, 0.4096, 0.8093], ["O", 0.0302, 0.3397, 0.3919], ["Al", 0.8347, 0.4547, 0.2767], ["O", 0.9834, 0.1065, 0.4356], ["O", 0.0238, 0.8483, 0.8938], ["O", 0.1059, 0.0747, 0.8194], ["O", 0.3523, 0.5682, 0.7256], ["O", 0.3576, 0.7175, 0.6409], ["Al", 0.9041, 0.7889, 0.5401], ["O", 0.605, 0.035, 0.6733], ["O", 0.8202, 0.9164, 0.8495], ["O", 0.5848, 0.443, 0.5649], ["Si", 0.7677, 0.4588, 0.7274], ["O", 0.2422, 0.7714, 0.7226], ["Si", 0.2189, 0.5989, 0.5018], ["Al", 0.6186, 0.7933, 0.2639], ["O", 0.6142, 0.2435, 0.8148], ["O", 0.8764, 0.3715, 0.2329], ["Si", 0.944, 0.1721, 0.3862], ["O", 0.6967, 0.3718, 0.3224], ["O", 0.185, 0.0567, 0.6358], ["O", 0.915, 0.4714, 0.8589], ["O", 0.3229, 0.318, 0.4677], ["O", 0.5965, 0.0934, 0.4536], ["O", 0.5823, 0.4084, 0.4652], ["O", 0.233, 0.6326, 0.3486], ["O", 0.8639, 0.2257, 0.6191], ["Al", 0.1884, 0.6686, 0.6707], ["O", 0.1591, 0.4363, 0.5151], ["Si", 0.2065, 0.1133, 0.773], ["Si", 0.9229, 0.0518, 0.4901], ["O", 0.6143, 0.4157, 0.7486], ["O", 0.7879, 0.6031, 0.373], ["Al", 0.1838, 0.9076, 0.6088], ["O", 0.4543, 0.2075, 0.286], ["Al", 0.024, 0.5684, 0.8053], ["Al", 0.4568, 0.4211, 0.6096], ["Si", 0.2135, 0.1979, 0.6692], ["Al", 0.2077, 0.313, 0.5131], ["O", 0.4802, 0.8434, 0.3782], ["O", 0.5842, 0.9469, 0.8665], ["Al", 0.8984, 0.3859, 0.6413], ["Al", 0.4581, 0.6578, 0.6774], ["O", 0.0539, 0.4979, 0.6682], ["O", 0.5747, 0.8527, 0.4717], ["O", 0.5101, 0.1136, 0.3603], ["Al", 0.6403, 0.2816, 0.4646], ["Si", 0.91, 0.1261, 0.6464], ["O", 0.5677, 0.5415, 0.2949], ["Al", 0.1516, 0.181, 0.2889], ["O", 0.628, 0.7005, 0.2133], ["Al", 0.751, 0.4733, 0.5511], ["O", 0.9431, 0.4942, 0.3318], ["O", 0.8631, 0.0839, 0.7025], ["Si", 0.3018, 0.5497, 0.784], ["O", 0.4867, 0.192, 0.5181], ["Si", 0.2184, 0.849, 0.7689], ["O", 0.7329, 0.3364, 0.4091], ["O", 0.5971, 0.7967, 0.5748], ["O", 0.072, 0.9142, 0.5624], ["O", 0.087, 0.2067, 0.6361], ["Al", 0.6363, 0.5541, 0.2311], ["Al", 0.4211, 0.2434, 0.2244], ["O", 0.3684, 0.2221, 0.7902], ["Al", 0.9818, 0.9391, 0.8531], ["Al", 0.7501, 0.0167, 0.8319], ["Si", 0.5923, 0.1732, 0.6754], ["O", 0.8602, 0.8884, 0.5033], ["Al", 0.8488, 0.005, 0.2933], ["O", 0.1824, 0.042, 0.3008], ["O", 0.9698, 0.5504, 0.4182], ["O", 0.0952, 0.6314, 0.5135], ["Al", 0.4565, 0.3369, 0.5142], ["O", 0.7896, 0.3765, 0.5073], ["O", 0.8032, 0.0912, 0.5035], ["O", 0.1955, 0.9747, 0.7473], ["O", 0.7483, 0.3268, 0.688], ["O", 0.8762, 0.9831, 0.6137], ["O", 0.5003, 0.5979, 0.4716], ["H", 0.2933, 0.0007, 0.1902], ["H", 0.822, 0.3263, 0.2039], ["H", 0.9918, 0.0795, 0.214], ["H", 0.2637, 0.3272, 0.2141], ["H", 0.3659, 0.3916, 0.8076], ["H", 0.5716, 0.8988, 0.8976], ["H", 0.1043, 0.8394, 0.8859], ["H", 0.9483, 0.4625, 0.8911]]}, "definitions": "The barrier for holes is the channel's valence edge less the insulator's, and that for electrons is the insulator's conduction edge less the channel's. By our own rule, the glass's valence edge passes over one filled level for every 20 anions, which in oxides usually puts it 0.2 to 0.7 eV under the highest, and with nitrogen can put it further. Its conduction edge passes over up to as many empty levels that are spread over fewer than ten atoms.", "run_times": ["r²SCAN and HSE06 on the channel in our DFT code, 2 runs (3 to 12 atoms): 22 to 28 s each on 16 vCPUs (AMD EPYC, Intel Xeon).", "melt, quench and vibrations of the glass with PET-MAD, 6 runs (122 atoms): 1,939 to 2,261 s each on 4 vCPUs (AMD EPYC, Intel Xeon).", "r²SCAN relaxation of the glass in our DFT code, 6 runs (122 atoms): 97 to 336 s each on 16 vCPUs (AMD EPYC, Intel Xeon).", "levels of the glass in our DFT code, once with HSE06 and twice with dielectric-dependent PBE0, 6 runs (122 atoms): 254 to 381 s each on 16 vCPUs (Intel Xeon).", "melt and quench of the film with PET-MAD, 16 runs (147 atoms): 2,359 to 2,968 s each on 4 vCPUs (AMD EPYC).", "relaxation of the sheet on the film with PET-MAD and D3, 16 runs (183 atoms): 228 to 1,044 s each on 4 vCPUs (AMD EPYC, Intel Xeon).", "r²SCAN+rVV10 relaxation of the stack in our DFT code, 16 runs (183 atoms): 60 to 140 s each on 16 vCPUs (AMD EPYC, Intel Xeon)."]}